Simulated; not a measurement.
{"formula": "Si", "space_group": "Ia-3", "property": "Raman spectrum", "method": {"name": "harmonic modes at Γ, from force constants by perturbation theory in r²SCAN", "program": "The DFT code, with our own scripts for the modes and their symmetries", "known_error": "In our tests on 8 metals, half of 23 measured Raman lines were met within 2.1%, but three were 13 to 15% off."}, "notes": ["Only a few kinds of bond are examined in naming a mode's motion, so it may also stretch others.", "The lines' areas aren't calculated.", "The k-points can move a metal's low modes far: in our tests a denser mesh raised one by half in one metal, and made a large imaginary one real in another."], "caution": "Some of these results are doubtful; see the notes after them.", "structure": {"cell": {"a": 6.647}, "sites": [["Si", "16c", 0.1007, 0.1007, 0.1007]], "relaxed_in": "r²SCAN", "starting_structure": "a calculated one from the Materials Project"}, "values": {"lines_allowed_by_symmetry": 5, "strongest_line_cm-1": null, "strongest_line_percent_of_area": null, "strongest_line_efficiency_1e-9_per_cm_per_sr": null, "total_efficiency_1e-9_per_cm_per_sr": null, "lines": [{"frequency_cm-1": 174, "symmetry": "Tg"}, {"frequency_cm-1": 387, "symmetry": "Tg"}, {"frequency_cm-1": 425, "symmetry": "Ag", "kinetic_energy_and_motion": "stretches Si–Si"}, {"frequency_cm-1": 439, "symmetry": "Tg", "kinetic_energy_and_motion": "stretches Si–Si"}, {"frequency_cm-1": 452, "symmetry": "Eg", "kinetic_energy_and_motion": "stretches Si–Si"}], "optical_modes_by_where_symmetry_allows_them": {"Raman": "Ag + Eg + 3Tg", "infrared": "2Tu", "neither Raman nor infrared": "Au + Eu"}}, "ground_state": {"method": "r²SCAN", "program": "dft", "energy_above_hull_meV_per_atom": 186, "magnetic_order": "none"}, "notes_on_the_results": {"notes": ["In r²SCAN the crystal has no gap, so any laser would be in resonance.", "A separate calculation of its harmonic spectrum, by frozen waves, found no imaginary mode at its own wavevectors.", "The remaining notes are on the crystal's structure and ground state.", "Another structure of this formula, a measured one (COD 4104917) in space group Fd-3m, lies 186 meV per atom below the crystal.", "The ground state's bands, in r²SCAN, touch or overlap only slightly, and that functional can close a real gap."]}, "run_times": {"this_property": ["r²SCAN DFPT Γ-point phonons with their ground state (8 atoms, 9×9×9 k-mesh): 54 s on 16 vCPUs (Intel Xeon)."]}}